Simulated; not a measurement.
{"material": "amorphous SiO₂/largely crystalline HfO₂ with an oxide layer of 75% In and 25% Ho", "family": "dipole layers between amorphous silica and largely crystalline hafnia", "design": {"dopant": "Ho", "codopant": "In", "share": 75}, "added_cations_1e14_per_cm2": {"Ho": 1.81, "In": 5.44}, "method": "Learned potentials made this structure. NEP89 quenched the two films, and PET-MAD relaxed them, and then, with every mass set to 25 u, melted the middle of the stack at 5000 K, held it at 3200 K for 4.5 ps, cooled it to 1400 K in 9 ps and then to 100 K, and relaxed it. r²SCAN in our DFT code at 500 eV (PAW, Γ point, dipole correction) then relaxed it for up to 12 steps, towards 0.12 eV/Å. Atoms tagged 0 stayed where the potentials put them, and those tagged 2 moved as one body. The undoped stacks' and crystalline oxides' values were calculated beforehand in our DFT code, with the same PAW files. A threshold shift is the vacuum step of a blank, which is the same stack with a layer of HfO₂, less this stack's. The learned potential is poor for open 4f shells, so it melted Y in place of Ho, and only the DFT relaxation tells the two apart. There Ho is trivalent, with its 4f electrons held in the core, so their levels are left out of the gap.", "check_against_measurements": "This method missed its check: for six elements, differences between mean shifts were 0.32 V off, where 0.25 was allowed and predicting no change gives 0.44. That supports a large change's direction, and not its size. The other quantities are unchecked. No measured shift was compared for Ho. No measured shift was compared for In.", "limits": "There is no silicon channel, gate metal or fixed charge, and the layer was put at the interface by hand. The potentials have no explicit long-range electrostatics. PET-MAD's energies favour large dipoles more than r²SCAN's do, so it probably exaggerates differences between layers. The slab's free faces can set its gap. The melt's height is fixed by an assumed volume for each oxide, which the added thickness mostly repeats.", "note": "This is one small glass. Its step scatters from glass to glass by 0.6 to 1.2 V, depending on the layer, so only the mean of many is a prediction. A state's shares are as our DFT code divides it among the atoms, and another division would give other shares.", "caution": "Some of these results are doubtful; see the notes after them.", "zero_of_the_shifts": "The blank only adds HfO₂ to HfO₂, which should shift nothing, yet its vacuum step lies 0.26 ± 0.05 V from that of the stack with no layer, for an unknown cause. So the zero of these shifts is unsure by about that much, and those from the blank were mostly more negative than the measured ones. This layer's mean shift is negative from the blank and positive from the stack with no layer, so the calculation doesn't show which way it moves a threshold.", "threshold_shift_of_all_cells_V": {"mean": -0.193, "standard_error": 0.067, "cells": 126, "mean_from_the_stack_with_no_layer": 0.059}, "r2SCAN": {"vacuum_step_hafnia_less_silica_eV": -1.566, "slab_gap_eV": 3.537, "highest_filled_state_shares": {"O": 0.95, "Si": 0.0, "Hf": 0.05, "In": 0.0, "Ho": 0.0}, "lowest_empty_state_shares": {"O": 0.53, "Si": 0.03, "Hf": 0.1, "In": 0.33, "Ho": 0.01}, "threshold_shift_V": 0.201, "largest_force_left_eV_per_angstrom": 0.382, "dopants": {"Ho": {"effective_coordination_number": 6.45, "oxygen_bond_angstrom": 2.329, "share_of_its_oxygens_on_Si": 0.29, "share_of_its_oxygens_on_Hf": 0.93}, "In": {"effective_coordination_number": 4.96, "oxygen_bond_angstrom": 2.141, "share_of_its_oxygens_on_Si": 0.33, "share_of_its_oxygens_on_Hf": 0.81}}, "Si_O_Si_bridges": 40, "oxygens_on_one_Si": 16, "O_O_bonds": 0}, "structure_from_the_learned_potentials": {"cell_angstrom": [10.5, 10.5, 29.0], "elements": "O O O O O Si Si O Si Si Si Si O O O O O O Si O O O Si O Si Si O Si Si O O O O O O Si O O O O Si O O O O Si Si Si O O O Si Si Si O O O O O O O Si O O O Si O O Si Si O O Hf O O O Hf Hf O O O O Hf O O Hf O O Hf O Hf O O O Hf O O O O O Hf Hf O O O O O O O Hf O O O O O O O Hf Hf Hf Hf O O O O O Hf O O Hf Hf O O Hf Hf O O Hf Hf O Hf Hf O O In In In O O O O In O In O O Ho Ho O O O O In O", "tags": "00011101110100101100001110110011101000110001010010101100001001111000111112211211212111211122221112222112222221121112112221112222221211211211122111111111111111111111", "positions_angstrom": [[0.65, 7.372, 8.662], [7.923, 1.244, 8.89], [8.606, 9.774, 5.877], [4.278, 3.058, 11.174], [2.552, 10.331, 11.089], [7.421, 7.255, 9.972], [7.054, 9.508, 6.32], [7.227, 6.404, 11.335], [8.045, 2.867, 9.288], [5.782, 6.014, 11.953], [3.577, 5.791, 7.252], [3.138, 8.872, 11.529], [9.646, 9.429, 8.185], [1.666, 3.479, 5.325], [8.939, 7.754, 10.146], [0.365, 2.667, 7.423], [10.327, 6.554, 15.004], [3.486, 1.518, 15.94], [6.63, 6.561, 7.055], [2.725, 1.775, 6.947], [2.504, 6.864, 6.653], [7.392, 6.573, 8.5], [2.997, 3.708, 11.945], [1.71, 2.787, 11.761], [5.852, 3.112, 11.611], [6.426, 0.661, 8.628], [6.311, 8.402, 10.02], [9.872, 5.027, 14.535], [10.016, 9.482, 6.617], [9.395, 3.806, 5.552], [10.215, 4.748, 12.983], [9.296, 3.312, 10.19], [4.685, 9.245, 11.83], [0.58, 0.2, 6.434], [7.289, 9.823, 11.977], [1.262, 1.297, 7.436], [8.175, 3.65, 7.866], [7.003, 2.709, 5.626], [6.714, 3.177, 10.211], [4.836, 5.995, 10.621], [0.353, 3.848, 6.277], [1.536, 0.612, 8.865], [5.041, 6.431, 7.344], [5.684, 0.406, 10.034], [3.737, 4.37, 6.506], [4.844, 7.363, 14.711], [5.783, 1.675, 5.935], [3.136, 2.977, 5.941], [8.304, 4.684, 14.831], [4.432, 2.27, 5.208], [2.942, 7.694, 10.383], [7.929, 3.869, 6.279], [3.264, 6.098, 10.196], [1.162, 0.161, 10.371], [6.676, 9.743, 7.893], [6.801, 7.912, 6.15], [5.627, 1.62, 7.57], [6.175, 0.134, 5.494], [5.993, 4.512, 12.482], [0.434, 5.36, 6.893], [0.163, 8.031, 6.2], [10.135, 8.408, 9.335], [0.388, 9.222, 10.488], [6.291, 2.043, 12.727], [5.385, 8.834, 15.232], [0.928, 6.899, 7.106], [2.892, 5.455, 8.684], [7.207, 5.324, 6.168], [6.018, 9.642, 11.025], [10.438, 2.998, 16.659], [2.534, 5.154, 11.293], [0.286, 4.027, 15.458], [4.172, 3.19, 15.179], [1.548, 0.018, 21.779], [10.292, 8.123, 23.789], [8.048, 0.372, 18.051], [6.824, 9.587, 16.615], [3.295, 1.434, 22.262], [0.016, 1.046, 11.1], [10.131, 1.11, 20.044], [6.797, 0.064, 23.734], [3.234, 0.889, 20.166], [10.293, 6.683, 22.265], [7.061, 4.178, 19.071], [8.81, 6.11, 17.757], [8.502, 5.575, 19.652], [5.044, 7.797, 21.975], [0.15, 1.476, 16.153], [1.193, 10.443, 19.663], [2.049, 0.393, 17.981], [5.045, 9.27, 23.364], [8.556, 5.269, 21.779], [3.295, 0.065, 23.735], [8.542, 7.795, 21.977], [4.858, 4.578, 19.75], [5.182, 10.41, 17.669], [6.096, 3.252, 15.642], [6.791, 8.123, 23.792], [5.044, 2.549, 21.972], [6.796, 5.314, 23.734], [5.045, 4.02, 23.362], [1.088, 4.906, 19.463], [5.08, 5.707, 18.131], [10.298, 5.314, 23.739], [3.295, 5.315, 23.737], [3.296, 8.125, 23.79], [8.556, 0.017, 21.779], [1.547, 5.267, 21.78], [10.297, 0.063, 23.737], [9.736, 10.338, 15.557], [2.914, 4.018, 19.571], [8.545, 2.546, 21.977], [1.472, 6.174, 17.844], [7.828, 0.476, 15.246], [3.778, 6.51, 20.14], [1.544, 7.796, 21.978], [6.441, 9.325, 19.853], [5.336, 7.696, 19.149], [3.293, 6.685, 22.264], [6.792, 6.684, 22.265], [1.545, 9.27, 23.364], [3.338, 4.23, 16.61], [6.748, 6.552, 20.183], [2.462, 8.372, 12.877], [5.05, 0.022, 21.779], [10.297, 2.873, 23.786], [8.545, 9.269, 23.364], [6.793, 2.874, 23.788], [1.548, 2.546, 21.975], [1.547, 4.019, 23.364], [8.383, 9.963, 19.732], [3.297, 2.874, 23.789], [4.884, 2.583, 18.83], [3.396, 6.253, 17.009], [6.794, 1.436, 22.263], [10.333, 6.438, 20.155], [8.869, 3.171, 17.082], [8.548, 4.019, 23.364], [5.175, 0.691, 19.515], [7.016, 1.36, 20.189], [10.283, 3.097, 11.867], [10.296, 1.433, 22.262], [5.046, 5.27, 21.778], [9.787, 3.97, 19.708], [8.405, 2.477, 18.977], [7.534, 2.485, 14.356], [2.914, 2.426, 17.944], [0.994, 8.978, 16.09], [6.578, 7.891, 17.6], [10.225, 9.104, 19.18], [3.719, 8.092, 17.888], [1.077, 7.978, 14.201], [10.175, 9.607, 13.746], [9.095, 0.044, 12.251], [5.222, 6.95, 13.176], [5.275, 6.113, 15.653], [3.254, 9.776, 16.474], [7.036, 5.068, 16.684], [3.367, 3.842, 13.516], [8.788, 8.831, 16.462], [3.219, 7.394, 15.24], [0.973, 3.284, 17.909], [10.29, 7.492, 17.23], [9.204, 1.985, 13.169]]}, "structure_after_r2SCAN": {"cell_angstrom": [10.5, 10.5, 29.0], "elements": "O O O O O Si Si O Si Si Si Si O O O O O O Si O O O Si O Si Si O Si Si O O O O O O Si O O O O Si O O O O Si Si Si O O O Si Si Si O O O O O O O Si O O O Si O O Si Si O O Hf O O O Hf Hf O O O O Hf O O Hf O O Hf O Hf O O O Hf O O O O O Hf Hf O O O O O O O Hf O O O O O O O Hf Hf Hf Hf O O O O O Hf O O Hf Hf O O Hf Hf O O Hf Hf O Hf Hf O O In In In O O O O In O In O O Ho Ho O O O O In O", "tags": "00011101110100101100001110110011101000110001010010101100001001111000111112211211212111211122221112222112222221121112112221112222221211211211122111111111111111111111", "positions_angstrom": [[0.65, 7.372, 8.662], [7.923, 1.244, 8.89], [8.606, 9.774, 5.877], [4.354, 2.943, 10.987], [2.698, 10.287, 11.014], [7.465, 7.257, 9.955], [7.054, 9.508, 6.32], [7.315, 6.261, 11.219], [8.089, 2.831, 9.273], [5.843, 5.822, 11.693], [3.577, 5.791, 7.252], [3.278, 8.876, 11.596], [9.646, 9.429, 8.185], [1.666, 3.479, 5.325], [8.952, 7.824, 10.168], [0.365, 2.667, 7.423], [10.565, 6.127, 14.866], [3.819, 0.858, 15.467], [6.63, 6.561, 7.055], [2.725, 1.775, 6.947], [2.504, 6.864, 6.653], [7.392, 6.573, 8.5], [3.039, 3.541, 11.748], [1.74, 2.75, 11.251], [5.846, 2.952, 11.636], [6.426, 0.661, 8.628], [6.332, 8.373, 10.085], [9.989, 4.701, 14.288], [10.016, 9.482, 6.617], [9.395, 3.806, 5.552], [10.304, 4.614, 12.72], [9.421, 3.237, 10.05], [4.798, 9.298, 11.921], [0.58, 0.2, 6.434], [7.357, 9.948, 11.923], [1.262, 1.297, 7.436], [8.175, 3.65, 7.866], [7.003, 2.709, 5.626], [6.865, 3.016, 10.361], [4.978, 5.82, 10.316], [0.353, 3.848, 6.277], [1.536, 0.612, 8.865], [5.041, 6.431, 7.344], [5.684, 0.39, 10.028], [3.737, 4.37, 6.506], [4.824, 6.884, 14.363], [5.783, 1.675, 5.935], [3.136, 2.977, 5.941], [8.433, 4.448, 14.612], [4.432, 2.27, 5.208], [3.09, 7.623, 10.529], [7.929, 3.869, 6.279], [3.368, 6.043, 10.174], [1.275, 0.092, 10.363], [6.676, 9.743, 7.893], [6.801, 7.912, 6.15], [5.627, 1.62, 7.57], [6.175, 0.134, 5.494], [6.004, 4.396, 12.388], [0.434, 5.36, 6.893], [0.163, 8.031, 6.2], [10.163, 8.423, 9.334], [0.535, 9.134, 10.464], [5.957, 1.991, 12.974], [5.425, 8.304, 14.928], [0.928, 6.899, 7.106], [2.892, 5.455, 8.684], [7.207, 5.324, 6.168], [6.082, 9.661, 11.039], [10.667, 2.405, 16.102], [2.746, 5.12, 11.349], [0.418, 3.558, 14.996], [4.507, 2.516, 14.65], [1.834, -0.863, 21.374], [10.578, 7.242, 23.384], [8.623, -0.187, 17.594], [6.95, 8.856, 16.216], [3.582, 0.554, 21.858], [0.113, 0.87, 11.178], [10.504, 0.256, 19.703], [7.083, -0.816, 23.329], [3.53, -0.019, 19.792], [10.58, 5.802, 21.861], [7.23, 3.455, 18.644], [9.006, 5.461, 17.443], [8.726, 4.783, 19.268], [5.33, 6.917, 21.57], [0.481, 0.931, 15.527], [1.559, 9.652, 19.255], [2.308, -0.177, 17.585], [5.331, 8.39, 22.959], [8.842, 4.388, 21.375], [3.581, -0.816, 23.33], [8.828, 6.914, 21.573], [5.103, 3.822, 19.312], [5.43, 9.747, 17.262], [6.266, 2.845, 15.569], [7.077, 7.243, 23.387], [5.33, 1.668, 21.567], [7.082, 4.433, 23.33], [5.331, 3.14, 22.958], [1.296, 4.085, 18.996], [5.216, 5.008, 17.708], [10.584, 4.433, 23.334], [3.581, 4.435, 23.332], [3.582, 7.244, 23.385], [8.842, -0.863, 21.375], [1.833, 4.387, 21.375], [10.583, -0.818, 23.332], [9.893, 9.752, 15.56], [3.142, 3.26, 19.079], [8.831, 1.666, 21.572], [1.676, 5.457, 17.49], [7.967, -0.166, 14.988], [4.044, 5.714, 19.758], [1.83, 6.915, 21.574], [6.832, 8.559, 19.223], [5.535, 6.932, 18.72], [3.579, 5.805, 21.86], [7.078, 5.804, 21.861], [1.831, 8.39, 22.96], [3.567, 3.567, 16.13], [6.958, 5.755, 19.763], [2.615, 8.577, 13.029], [5.336, -0.859, 21.374], [10.583, 1.993, 23.382], [8.831, 8.388, 22.96], [7.079, 1.994, 23.383], [1.834, 1.665, 21.57], [1.833, 3.139, 22.959], [8.751, 9.282, 19.288], [3.583, 1.993, 23.384], [5.113, 1.82, 18.473], [3.534, 5.547, 16.59], [7.08, 0.556, 21.859], [10.583, 5.587, 19.761], [9.052, 2.425, 16.429], [8.834, 3.139, 22.959], [5.441, -0.038, 19.111], [7.321, 0.56, 19.747], [10.335, 2.918, 11.709], [10.582, 0.552, 21.858], [5.332, 4.39, 21.373], [9.95, 3.143, 19.179], [8.51, 1.799, 18.364], [7.785, 2.031, 14.482], [3.174, 1.799, 17.383], [1.13, 8.461, 15.92], [6.644, 7.032, 17.046], [10.535, 8.318, 18.769], [3.893, 7.432, 17.545], [1.175, 7.56, 13.951], [10.184, 9.103, 13.678], [9.247, -0.216, 12.324], [5.107, 6.766, 12.788], [5.304, 5.577, 15.169], [3.427, 9.162, 16.048], [7.11, 4.818, 16.317], [3.318, 3.386, 13.324], [8.887, 8.142, 16.306], [3.236, 6.858, 14.929], [1.169, 2.654, 17.377], [10.514, 6.847, 17.005], [9.144, 1.817, 12.989]]}, "notes_on_the_results": {"known_limit": "Where our DFT code holds a lanthanide's 4f shell in the core, it uses pslibrary's PAW files with an added f projector. That projector was set by agreement with VASP, so a repeat in VASP isn't wholly independent. "}, "run_times": ["melt and quench of 2 cells with the learned potential PET-MAD, 64 runs (164 atoms): 1,989 to 6,169 s each on 4 vCPUs (AMD EPYC, Intel Xeon).", "r²SCAN relaxation in our DFT code, 128 runs (164 atoms): 141 to 1,187 s each on 16 vCPUs (AMD EPYC, Intel Xeon).", "HSE06 single point in our DFT code, 4 runs (164 atoms): 423 to 1,317 s each on 16 vCPUs (AMD EPYC, Intel Xeon)."]}